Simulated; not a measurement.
{"series": "Films of MgAg2Cd (space group Fm-3m) with diffuse faces", "what_changes": "the face and the current's direction", "about": "These values are gathered from the members' own records, and the series may have further members that aren't given here. A pair of members is compared in the methods that have both. The methods disagree on it if two put it in opposite orders, each by more than any stated margin, and it's otherwise too close to tell if one is within that margin. Signs are counted likewise. A percentage is null where the mean size is within the margin. Agreement between methods doesn't show that they're right.", "quantities": [{"quantity": "the resistivity at 10 nm and 295 K, in µΩ cm", "methods_and_checks": ["Plane-wave PAW DFT, on perfect crystals, each at its functional's own 0 K lattice. Each film or square line is a flawless single crystal at 295 K, with the bulk's bands, and with walls that are assumed to scatter every electron diffusely. Grain boundaries, liners, surface states and confinement are left out, so the narrowest widths only show that model's limit. It's solved in the relaxation-time approximation, in which each state takes the transport time of the nearest patch of the Fermi surface in the bulk's full Boltzmann solution for scattering by phonons. A mean is over 192 evenly spread orientations, as for long grains in series. This model passed its lab check on elemental metals' films. With diffuse faces the main method differed from 16 measured rises in resistivity of thin single-crystal films, of 6 elemental metals and nearly all from one laboratory, by 39% on average (12 too low), where our limit for passing is 50%, and gave about half of the one magnet's. It differed from 12 less certain values by a factor of 1.5 on average. An earlier study of this model missed a stricter limit on more films. Lines are unchecked. No compound has a firm check. The indices count a conventional cell whose a, b and c are 6.64, 6.64 and 6.64 Å."], "members": [{"member": "(001), with the current along [110]", "r²SCAN": 9.18, "PBEsol": 9.24, "RPBE": 10.4, "r²SCAN with spin–orbit coupling": 9.29}, {"member": "(001), with the current at right angles to [110]", "r²SCAN": 9.18, "PBEsol": 9.24, "RPBE": 10.4, "r²SCAN with spin–orbit coupling": 9.29}, {"member": "(110), with the current along [1-10]", "r²SCAN": 8.01, "PBEsol": 7.93, "RPBE": 9.13, "r²SCAN with spin–orbit coupling": 8.13}, {"member": "(110), with the current at right angles to [1-10]", "r²SCAN": 7.64, "PBEsol": 7.68, "RPBE": 8.78, "r²SCAN with spin–orbit coupling": 7.75}, {"member": "(111), with the current along [10-1]", "r²SCAN": 9.54, "PBEsol": 9.43, "RPBE": 10.6, "r²SCAN with spin–orbit coupling": 9.66}, {"member": "(111), with the current at right angles to [10-1]", "r²SCAN": 9.54, "PBEsol": 9.43, "RPBE": 10.6, "r²SCAN with spin–orbit coupling": 9.66}], "agreement": {"margin": 0.09, "all methods": {"on_each_member's_sign": {"agree": 6, "disagree": 0}, "on_each_pair's_order": {"agree": 13, "disagree": 0, "too_close_to_tell": 2}}, "PBEsol against r²SCAN": {"on_each_member's_sign": {"agree": 6, "disagree": 0}, "on_each_pair's_order": {"agree": 13, "disagree": 0, "too_close_to_tell": 2}, "mean_difference": -0.0233, "mean_absolute_difference_as_percent_of_the_mean_size": 0.9, "mean_absolute_difference_in_changes_between_members_as_percent_of_their_mean_size": 10.5}, "RPBE against r²SCAN": {"on_each_member's_sign": {"agree": 6, "disagree": 0}, "on_each_pair's_order": {"agree": 13, "disagree": 0, "too_close_to_tell": 2}, "mean_difference": 1.14, "mean_absolute_difference_as_percent_of_the_mean_size": 12.8, "mean_absolute_difference_in_changes_between_members_as_percent_of_their_mean_size": 9.2}, "r²SCAN with spin–orbit coupling against r²SCAN": {"on_each_member's_sign": {"agree": 6, "disagree": 0}, "on_each_pair's_order": {"agree": 13, "disagree": 0, "too_close_to_tell": 2}, "mean_difference": 0.115, "mean_absolute_difference_as_percent_of_the_mean_size": 1.3, "mean_absolute_difference_in_changes_between_members_as_percent_of_their_mean_size": 0.6}}}]}